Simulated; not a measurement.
{"formula": "ErNiB4", "space_group": "Pbam", "property": "Bader charges", "method": {"name": "r²SCAN, with Bader's analysis of the density", "program": "our DFT code", "known_error": "In our tests on ten compounds of lanthanides with 4f in the core, our DFT code's charge on the lanthanide was 0.03 to 0.08 e higher than VASP's, and no other element's differed by more."}, "notes": ["A Bader charge is not an oxidation state: in a salt it's usually smaller, and in an alloy it also counts how the atoms share the space.", "Our own script averages the atoms' charges, and gives any maximum of the density on a bond between two like atoms of a non-metal or metalloid to those atoms.", "Electrons between the atoms, as in an electride, count as an atom's unless the density has a maximum there.", "The remaining notes are on the crystal's structure and ground state.", "A real form can lie above another if it is made at high pressure or temperature. DFT can also misrank two forms, as r²SCAN puts rutile above anatase, and hcp Co above bcc.", "Er is calculated as trivalent, with its 4f electrons held in the core, so their moment and levels are left out. Its PAW file is pslibrary's, regenerated with an added f projector that was set by agreement with VASP."], "values": {"mean_charges_e": {"Er": 1.72, "Ni": 0.22, "B": -0.49}, "mean_basin_volumes_Å3": {"Er": 12.6, "Ni": 10.0, "B": 8.5}}, "structure": {"cell": {"a": 5.868, "b": 11.383, "c": 3.379}, "sites": [["Er", "4g", 0.1271, 0.1502, 0], ["Ni", "4g", 0.1335, 0.4117, 0], ["B", "4h", 0.0217, 0.6911, 0.5], ["B", "4h", 0.1133, 0.5471, 0.5], ["B", "4h", 0.1377, 0.9669, 0.5], ["B", "4h", 0.2153, 0.815, 0.5]], "relaxed_in": "r²SCAN", "starting_structure": "a calculated one from the Materials Project"}, "ground_state": {"method": "r²SCAN", "program": "our DFT code", "energy_above_hull_meV_per_atom": 37, "magnetic_order_without_4f_moments": "none"}, "notes_on_the_results": {"notes": ["The remaining notes are on the crystal's structure and ground state.", "The crystal lies 37 meV per atom above another structure of this formula, a measured one (COD 1511732) in space group I4/mmm."]}, "run_times": {"this_property": ["Our DFT code, r²SCAN single point with Bader charges (24 atoms, 360 k-points): 31 s on 16 vCPUs (AMD EPYC)."]}}